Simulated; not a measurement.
{"formula": "BaCu2ZrS4", "space_group": "I222", "property": "spin–orbit splittings at the band edges", "method": {"name": "r²SCAN with spin–orbit coupling", "program": "dft", "known_error": "In our tests on 11 semiconductors with no atom heavier than tellurium, r²SCAN's split-off energies were typically 5% under the measured ones (in Carrier and Wei, arXiv:cond-mat/0403409), while its gaps are usually too narrow, and its spin splittings have had only one test against measurement (Sakano et al., arXiv:1205.3005)."}, "notes": ["The bands, and so the gap, were made self-consistent with spin–orbit coupling, with no atom moved.", "Coordinates of k are in the reciprocal axes of the conventional cell.", "The remaining notes are on the crystal's structure and ground state.", "r²SCAN puts Cu's and Ag's filled d levels too high, so such a compound's gap is typically 0.6 to 1.1 eV too narrow, and can close."], "structure": {"cell": {"a": 6.176, "b": 7.505, "c": 8.335}, "sites": [["Ba", "2a", 0, 0, 0], ["Cu", "4j", 0, 0.5, 0.1497], ["Zr", "2c", 0, 0, 0.5], ["S", "8k", 0.2252, 0.1794, 0.3236]], "relaxed_in": "r²SCAN", "starting_structure": "a calculated one from the Alexandria database"}, "values": {"r²SCAN_gap_without_the_coupling_eV": 1.44, "r²SCAN_gap_with_the_coupling_eV": 1.42, "valence_top_at": "zone-boundary point k = (0, 0, 1)", "conduction_bottom_at": "near k = (0.68, 0, 0)", "valence_spin_splitting_meV": 0, "valence_spin_splitting_coefficient_α_eV_Å": 0.09, "conduction_spin_splitting_meV": 27}, "ground_state": {"method": "r²SCAN", "program": "dft", "energy_above_hull_meV_per_atom": 93, "magnetic_order": "none"}, "notes_on_the_results": {"notes": ["Without the coupling, neither edge is a threefold level that lies clear of the other bands, so no split-off energy is given.", "Spins at the valence edge: the band's two branches lie within 1 meV of each other. Near the zone-boundary point k = (0, 0, 1) they part by 2αk, with a linear coefficient α of 0.09 eV Å along [0 1 0], 0.06 along [0 0 1], and next to nothing at right angles to both. The spins turn the opposite way to k as k goes round the point, in Dresselhaus's pattern. Their component along any one axis makes up at most 72% of their squared length, with each direction of k weighted by its splitting squared. Rashba's pattern makes up 0% of the spins' squared length, with the same weights.", "Spins at the conduction edge: the band's two branches lie 27 meV apart, with their spins along [1 0 0]. The edge is a valley away from the k-points at which time reversal makes them meet, so it has no linear coefficient."]}, "run_times": {"this_property": ["r²SCAN+SOC single point with band energies (8 atoms, 45 k-points, with a search for the band edges over many further k-points): 39 s on 16 vCPUs (AMD EPYC)."]}}